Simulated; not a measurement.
{"formula": "TlGdTe2", "space_group": "R-3m", "property": "Mössbauer parameters", "of": {"nucleus": "155Gd"}, "method": {"name": "r²SCAN+rVV10", "program": "dft", "known_error": "In our tests its isomer shifts missed 17 measured ones by 0.02 mm/s on average, of a range of 0.7."}, "notes": ["The parameters are for atoms at rest. Velocities are for the γ ray of 86.5 keV. The coupling is eQVzz, for the ground level's tabulated quadrupole moment Q of +1270 mb (Stone, IAEA, INDC(NDS)-0833, 2021).", "The isomer shift is against a source in SmPd₃, from the density at the nucleus by a straight line that is fitted to the measured shifts of 17 sites. Thirteen of those sites are in closely related silicides, and none is in an oxide. In our tests on three metals, Vzz was 0.4 to 1.6 times the measured one.", "Spin–orbit coupling is left out, which can move the gradients at and beside Tl, Gd and Te. In our tests it moved some heavy elements' by next to nothing, and Bi's in Bi₂Se₃ by over half.", "The gradients are those of the magnetic state, whose order, uneven filling of the orbitals or slight distortion can give a site a gradient or an asymmetry that the structure's symmetry forbids.", "The remaining notes are on the crystal's structure and ground state.", "Without spin–orbit coupling, a narrow gap in r²SCAN+rVV10 of a compound of Sb, Te, Hg or Tl can be too wide as well as too narrow.", "With spin–orbit coupling a gap in r²SCAN+rVV10 is usually too narrow, so it needn't be nearer the real one than the gap without.", "r²SCAN+rVV10 can choose the wrong magnetic order, or give one to a crystal that really has none."], "values": {"sites": {"Gd": {"isomer_shift_mm_per_s": 0.54, "quadrupole_coupling_mm_per_s": -0.11, "Vzz_1e21_V_per_m2": -0.24, "asymmetry": 0.45, "Vzz_axis": "along c"}}}, "structure": {"cell": {"a": 4.447, "c": 24.242}, "sites": [["Tl", "3a", 0, 0, 0], ["Gd", "3b", 0, 0, 0.5], ["Te", "6c", 0, 0, 0.2392]], "relaxed_in": "r²SCAN+rVV10", "starting_structure": "a calculated one from the Materials Project"}, "ground_state": {"method": "r²SCAN+rVV10", "program": "dft", "energy_above_hull_meV_per_atom": 0, "magnetic_order": "antiferromagnetic"}, "notes_on_the_results": {"notes": ["No hyperfine field is given, since in our tests at Eu and Gd its contact part was 3 to 8 times the whole measured field."]}, "run_times": {"this_property": ["r²SCAN+rVV10 single point with electric field gradients (8 atoms, 196 k-points, spin-polarised): 25 s on 16 vCPUs (AMD EPYC)."]}}